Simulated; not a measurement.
{"formula": "LaPdAl4", "space_group": "Cmcm", "property": "orbital make-up of the electronic states", "method": {"name": "r²SCAN, with Löwdin's projections of the states", "program": "our DFT code", "known_error": "In our tests on 61 crystals, our DFT code and VASP agreed within 0.05 eV on a centre and 1 point on a share nine times in ten, but another choice of orbitals often changes a share by 10 to 60% of itself, and typically moves a centre by 0.1 eV, or by 0.3 for an early metal's d and 0.7 for a metal's p."}, "notes": ["Our DFT code projects the states on free atoms' orbitals, made orthogonal by Löwdin's method, and our own script averages over energy, so counts and shares are approximate.", "A shell's centre is the mean energy of the middle 80% of its filled states, over all its element's atoms, and its marks are the means around their 10% and 90% points. Its count includes its share of the bonds, so a formally empty shell has one too.", "Energies are from the Fermi level, and states are counted down to −12 eV, or −17 for La 5d and Al 3p. A shell may have gaps between its marks, so its centre is a mean and needn't be a level. Weight in a distant band can pull a mark far out, and the centre too.", "Densities of states are of both spins, and are converged to about 5%, except beside narrow peaks and in dips. Those at the Fermi level are averaged over about 0.1 eV, so beside a steep edge they take in its tail.", "The rest of the states lies in shells that aren't named, such as most elements' outer s, or in no orbital, as between the atoms. Most metals' empty p shells aren't projected on, so their neighbours' counts and shares take in part of that weight.", "The d shell of La is wide enough to take in part of the neighbours' states, so its weight in the filled states and at the Fermi level can be too high.", "The f shell of La is empty in the free atom, so its count is mixed in from other states, and its weight in the filled states and at the Fermi level depends much on the projection."], "structure": {"cell": {"a": 4.286, "b": 16.103, "c": 6.782}, "sites": [["La", "4c", 0, 0.386, 0.25], ["Pd", "4c", 0, 0.7241, 0.25], ["Al", "4a", 0, 0, 0], ["Al", "4c", 0, 0.5744, 0.25], ["Al", "8f", 0, 0.1865, 0.0542]], "relaxed_in": "r²SCAN", "starting_structure": "a calculated one from the Alexandria database"}, "values": {"filled_shells": {"La 5d": {"electrons_per_atom": 2.5, "centre_eV": -2.39, "lower_mark_eV": -5.9, "upper_mark_eV": -0.5}, "La 4f": {"electrons_per_atom": 0.2, "centre_eV": -1.51, "lower_mark_eV": -4.6, "upper_mark_eV": -0.2}, "Pd 4d": {"electrons_per_atom": 9.3, "centre_eV": -4.43, "lower_mark_eV": -5.7, "upper_mark_eV": -2.8}, "Al 3p": {"electrons_per_atom": 2.1, "centre_eV": -3.21, "lower_mark_eV": -7.8, "upper_mark_eV": -0.8}}, "states_at_the_fermi_level_per_eV_per_atom": 0.33, "mean_states_per_eV_per_atom_in_ranges_from_the_fermi_level": {"−1.5 to 0 eV": 0.45, "−0.3 to 0 eV": 0.34, "0 to 0.3 eV": 0.3, "0 to 1.5 eV": 0.39}, "shares_at_the_fermi_level_percent": {"Al 3p": 49, "La 5d": 25, "Pd 4d": 6, "La 4f": 5, "the rest": 14}, "states_at_the_fermi_level_per_eV_per_atom_of_its_element": {"La 5d": 0.5, "La 4f": 0.1, "Pd 4d": 0.13, "Al 3p": 0.25}}, "ground_state": {"method": "r²SCAN", "program": "our DFT code", "energy_above_hull_meV_per_atom": 39, "magnetic_order": "none"}, "notes_on_the_results": {"notes": ["Within 1.5 eV of the Fermi level the density of states, per eV and atom and averaged over about 0.1 eV, is highest (0.75) at −1.30 eV. It stays above half of that from −2.93 to −0.83 eV, which reaches beyond those 1.5 eV. Within 1.5 eV of the Fermi level it is lowest (0.24) at +0.65 eV."]}, "run_times": {"this_property": ["Our DFT code, r²SCAN single point with density of states (12 atoms, 486 k-points, 2,560-point k-mesh for the density of states): 41 s on 16 vCPUs (AMD EPYC)."]}}